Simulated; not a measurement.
{"film": "amorphous InGaZnO₄ of low density (4.75 g/cm³)", "defect": "an oxygen vacancy", "method": "Plane-wave PAW DFT in VASP 6.6.1, with the potentials In_d, Ga_d_GW, Zn, O and H, at 450 eV, in a periodic amorphous cell of about 72 metal atoms, made self-consistent at the one k-point (¼, ¼, ¼). Each run begins with a rough one in PBEsol, which in a charged cell gives a BRMIX warning, as it starts from neutral atoms. Every run is a single point at a structure that r²SCAN relaxed in our DFT code, in a cell that a learned potential had quenched. A defect's structure is a minimum from a search about one site. It needn't be the lowest there, nor its charge the stable one. The cell has one defect for about 100 O, and a uniform background cancels any charge. Its O are matched to the perfect film's by the least movement, which also names any vacant site, and a distance from the defect is from the nearest of that site and its H. r²SCAN and LAK are meta-GGAs, and HSE06 is a screened hybrid. A shift is a core electron's binding energy, as XPS sees it, less its element's mean in the perfect cell. An initial-state shift has no hole, and is that of the depth of r²SCAN's 1s level, for the metals too. A shift with the hole comes from the cost in total energy of taking an electron from one atom's O 1s, In 3d, Ga 2p or Zn 2p shell and out of the cell, while the valence electrons relax, without spin, and the atoms and the other core electrons are held. That cost less the 1s level's depth is set against its mean over eight O, or two atoms of that metal, drawn at random from the perfect cell, and the difference is added to the initial-state shift. A defect's cell is aligned with the perfect one on the levels of the half of the atoms that lie furthest from the defect. The atoms described are any hydroxyl's O, the nearest metal to any H on metal and, where electrons are trapped, the nearby metal or pair of metals whose spheres gain most s electrons in r²SCAN. Beside an H, those must also match the metals that hold the electrons in our DFT code. If that leaves no O or no metal, the most changed one is added, which is that within 4 Å whose 1s level the defect moves most, up or down. In, Ga and Zn count as bonded to O within 2.65, 2.35 and 2.5 Å, and to H within 2.45, 2.2 and 2.25, and H to O within 1.3.", "film's_making": "The film is modelled by 8 cubic, periodic and stoichiometric cells of 168 atoms, with no surface and no hydrogen of their own. A learned potential cooled each from a melt, at 10 K/ps from 1,900 to 700 K, in a swollen box that it then released, which left it less dense, with wider voids. r²SCAN relaxed the cells to zero pressure, though a cube keeps a shear stress of about 1 GPa, and aged them: it put a vacancy (neutral, and +2) or a proton at each O, or a hydride beside each metal atom, relaxed, undid that and relaxed again, and kept any form that was over 0.04 eV lower with no O–O or metal–metal bond. A wider search can still find lower ones. A sputtered or ALD film isn't made so, and its structure may differ.", "known_errors": "An initial-state shift can have the wrong sign beside a defect: in our first 450 or so defects, r²SCAN's hole added 0.4 to 1.0 eV at a hydroxyl, and took 0.3 to 1.0 eV from a metal with trapped electrons, 0.2 ± 0.1 from a hydride's metal and 0.1 ± 0.2 from an O beside a vacancy. Beside a charged defect that was alone, with no free carriers, the shifts would be roughly 0.2 eV higher for each positive charge and lower for each negative one, which can be 100% of them, and that isn't added. The few drawn atoms leave the zero of the shifts with a hole unsure by about 0.04 eV, or 8% of a shift of 0.5 eV. In five defects' cells, a cutoff of 600 eV or four k-points moved r²SCAN's shifts by at most 0.01 eV, or 2% of their mean size. Between gases, such shifts were within about 5% of those of PySCF with all electrons, though each metal had only two or three gases. No larger cell was tried, and no second code has repeated a film.", "lab_check": "Against hydroxyls' measured O 1s shifts in eight crystalline hydroxides and oxyhydroxides, r²SCAN's were 14% (0.16 eV) off on average, mostly too small, which passes our bar of 25%. LAK's and HSE06's were 12% off. In amorphous InGaZnO₄, ZnGa₂O₄ and ZnAl₂O₄, seven separations of O 1s from a metal's line, less the same in that metal's own oxide, were 92% (0.23 eV) off in r²SCAN, which misses that bar, though the sources themselves scatter by 0.1 to 0.3 eV. The shifts of metal–metal bonds in GaSe and InSe had the right sign and were 33% too small, but are too few for a test. No shift at a vacancy or a hydride was checked.", "series": "XPS shifts: oxygen vacancies in amorphous InGaZnO₄ of low density (4.75 g/cm³)", "cell": {"name": "cell 5, site 161", "atoms_with_no_defect": "In24 Ga24 Zn24 O96", "side_Å": 13.77, "film's_density_g/cm³": 4.75}, "charge": "+2", "metals_about_the_vacant_site_in_the_perfect_film": "In2Ga", "atoms_within_4_Å_of_the_defect_or_described_below,_by_their_numbers_in_this_cell,_xyz_in_Å": "the vacant site: 0.00 0.00 0.00; In 19: -1.50 -1.07 -0.17; O 113: -0.81 -0.54 1.83; O 161: 0.05 -1.38 -1.82; In 5: 1.19 0.03 2.18; Ga 41: 0.91 0.14 -2.58; O 77: -2.68 0.55 -0.73; O 102: 2.33 0.76 -1.67; O 109: 2.26 -1.53 1.32; O 139: 2.24 1.61 1.47; O 98: -0.57 1.09 -2.98; O 155: -0.94 -3.09 0.56; Ga 33: -2.07 1.70 -2.08; In 12: 3.54 1.43 -0.19; In 9: 1.15 -3.31 1.60; Ga 25: -1.31 -1.63 3.36", "atoms": [{"line": "O 1s of atom 161", "is": "the most changed O within 4 Å", "neighbours_(and_how_many_O_each_metal_has)": "Ga at 1.88 Å (4 O), Ga at 1.91 Å (4 O), In at 2.29 Å (5 O)", "from_the_defect_Å": 2.28, "in_the_perfect_film": "Ga at 1.83 Å (4 O), Ga at 1.87 Å (4 O), Zn at 2.06 Å (4 O)", "moved_from_there_Å": 0.81, "initial-state_shift_in_r²SCAN_eV": 0.76, "of_which_the_change_from_the_perfect_film_eV": 0.59, "shift_with_the_hole_eV": {"r²SCAN": 0.58, "LAK": 0.62, "HSE06": 0.65}}, {"line": "In 3d of atom 19", "is": "the most changed metal within 4 Å", "neighbours": "O at 2.09, 2.18, 2.21, 2.29 and 2.29 Å; nearest metal Ga at 2.96 Å", "from_the_defect_Å": 1.85, "in_the_perfect_film": "O at 2.07, 2.09, 2.10, 2.23 and 2.37 Å; nearest metal Ga at 2.90 Å", "moved_from_there_Å": 0.86, "initial-state_shift_in_r²SCAN_eV": 1.25, "of_which_the_change_from_the_perfect_film_eV": 0.75, "shift_with_the_hole_eV": {"r²SCAN": 1.08, "LAK": 1.13, "HSE06": 1.17}}], "other_atoms_within_4_Å": {"columns": "the atom (and its neighbours), its distance from the defect in Å, its initial-state shift in r²SCAN, and the change in that from the perfect film, in eV", "rows": ["O 113 (In2Ga) 2.07 0.64 0.57", "In 5 (4 O, was 5 O) 2.49 0.56 0.55", "Ga 41 (4 O) 2.74 0.13 0.30", "O 77 (InGaZn) 2.84 0.48 0.12", "O 102 (InGa2) 2.97 -0.23 -0.42", "O 109 (In2Ga) 3.03 0.30 0.32", "O 139 (In2Zn) 3.13 0.01 0.24", "O 98 (InGa2) 3.22 -0.06 -0.01", "O 155 (In2GaZn) 3.28 0.89 0.45", "Ga 33 (4 O) 3.39 -0.26 -0.08", "In 12 (5 O) 3.82 -0.34 -0.14", "In 9 (5 O) 3.86 0.30 0.27", "Ga 25 (4 O) 3.96 0.53 0.33"]}, "initial-state_shifts_in_r²SCAN_of_the_cell's_95_O": {"mean_change_from_the_perfect_film_of_the_8_within_4_Å_eV": 0.23, "greatest_eV": {"here": 0.92, "at_the_same_sites_in_the_perfect_film": 0.91}, "number_over_+0.8_eV": {"here": 5, "at_the_same_sites_in_the_perfect_film": 2}}, "rough_addition_to_the_shifts_beside_the_defect_if_it_were_alone,_with_no_background_or_free_carriers,_as_a_point_charge_in_the_film's_calculated_static_permittivity_eV": 0.61, "mean_seconds_for_one_hole_on_16_vCPUs,_with_the_last_two_starting_from_r²SCAN's_orbitals": {"the start in PBEsol": 360, "r²SCAN": 578, "LAK": 731, "HSE06": 3236}, "run_times": ["r²SCAN ground state, with core levels and field gradients, in VASP, 2 runs (167 to 168 atoms): 708 to 758 s each on 16 vCPUs (Intel Xeon).", "single points with a core hole in r²SCAN, then LAK, then HSE06, in VASP, 2 runs (167 atoms): 4,397 to 5,418 s each on 16 vCPUs (AMD EPYC, Intel Xeon).", "LAK ground state, with core levels and field gradients, in VASP (167 atoms): 997 s on 16 vCPUs (Intel Xeon).", "HSE06 ground state, with core levels and field gradients, in VASP (167 atoms): 3,396 s on 16 vCPUs (AMD EPYC)."]}